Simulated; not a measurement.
{"material": "amorphous Hf₀.₈Ti₀.₂O₁.₂₂N₀.₅₂ on 4H-SiC", "family": "amorphous insulators on GaN and silicon carbide", "design": {"channel": "4H-SiC", "host": "Hf", "guest": "Ti", "share": 0.2, "nitrogen": 0.3}, "what": "one periodic stack of partly crystallised Hf₀.₈Ti₀.₂O₁.₂₂N₀.₅₂ and 4H-SiC(0001), with two interfaces", "formula": "Hf29Ti7C120H24N22O51Si120", "method": "Quenched from the melt with the learned potential PET-MAD, and partly relaxed in r²SCAN with the channel's inner planes held. The barriers use this stack's line-up, HSE06 edges for the channel, and dielectric-dependent PBE0 edges for the vibrating glass. The channel is two mirrored halves, whose backs are capped with hydrogen and face each other across a gap.", "check_against_measurements": {"summary": "Barriers for holes were compared with 18 photoemission values from three groups, mostly of simple oxides on GaN. A change of insulator within one group's values was 0.63 eV off, against 1.03 eV for predicting no change, but among the metal oxides alone it was hardly better than predicting no change. Barriers for electrons failed the same check (1.6 eV off, no better than no change), and oxynitrides, the interface's own dipole and the other properties are unchecked.", "properties": {"barrier for holes": {"bar": "missed, with an error in a change of 0.63 eV, where 0.5 was allowed and predicting no change gives 1.03", "least_change_taken_as_resolved": "0.65 eV"}}, "failed": {"barrier for electrons": "an error in a change of 1.63 eV, against a bar of 0.50 and 1.60 for predicting no change"}}, "known_limit": "Against 12 measured cases on GaN and SiC, ten of this method's conduction edges were within about 0.8 eV, as often high as low. MgO's was about 3 eV too low, and that of an oxide of Al and Ti 1.5 eV too high. So a change in the barrier for electrons between insulators was no better than predicting none.", "caveats": ["By our own rule, a cell is partly crystallised if its cations' strongest Bragg peak is over half a perfect crystal's. Glassy ones have 0.15 to 0.4 of it, and some lie between.", "The hybrid's gaps of these glasses can miss those of real films by about 2 eV either way. Silica's is 9.9 eV against a measured 8.9 (Afanas'ev and Stesmans, 2000), and MgO's barriers on GaN are 2.3 eV for holes and 0.1 for electrons, against a measured 1.2 and 2.8 (Supardan and colleagues, 2019)."], "against_photoemission": "This very pair wasn't compared. In the check's HfO₂ on 4H-SiC, the insulator's conduction edge over the channel's valence edge is 0.23 eV above one group's measured value, and the barrier for holes is 0.57 eV above one group's measured value. Nitrogen moves the valence edge, and this design may miss by another amount.", "quench_ps": 13.8, "partly_crystallised": true, "strongest_bragg_peak_of_the_cations": 0.544, "barriers_ev": {"electrons": -0.013, "holes": 0.869}, "r2scan_gap_at_one_k_point_ev": 1.893, "largest_force_left_ev_angstrom": 0.096, "structure_from_learned_potential": {"lattice_angstrom": [[9.228, 5.328, 0.0], [-9.228, 5.328, 0.0], [0.0, 0.0, 43.604]], "sites_fractional": [["Si", 0.9982, 0.5013, 0.6285], ["Si", 0.1639, 0.8364, 0.6284], ["Si", 0.997, 0.0026, 0.6295], ["Si", 0.1639, 0.3354, 0.628], ["Si", 0.3326, 0.6714, 0.6288], ["Si", 0.331, 0.17, 0.6285], ["Si", 0.4972, 0.5026, 0.6294], ["Si", 0.6658, 0.8379, 0.6283], ["Si", 0.498, 0.0028, 0.6292], ["Si", 0.6637, 0.338, 0.6294], ["Si", 0.8335, 0.6714, 0.6301], ["Si", 0.8303, 0.1705, 0.6275], ["C", 0.1659, 0.6694, 0.6147], ["C", 0.3319, 0.0032, 0.6147], ["C", 0.1641, 0.1681, 0.6144], ["C", 0.3316, 0.5036, 0.6145], ["C", 0.4992, 0.8363, 0.6144], ["C", 0.4975, 0.3364, 0.6144], ["C", 0.6652, 0.6695, 0.6151], ["C", 0.8315, 0.0025, 0.614], ["C", 0.6632, 0.1706, 0.6146], ["C", 0.8316, 0.5034, 0.6147], ["C", 0.9976, 0.8365, 0.6143], ["C", 0.9985, 0.3355, 0.6137], ["Si", 0.1665, 0.667, 0.571], ["Si", 0.3331, 0.0007, 0.571], ["Si", 0.1661, 0.1665, 0.5709], ["Si", 0.3332, 0.5008, 0.5709], ["Si", 0.4999, 0.8337, 0.5708], ["Si", 0.4996, 0.3339, 0.571], ["Si", 0.6666, 0.6671, 0.5712], ["Si", 0.8331, 0.0, 0.5708], ["Si", 0.6659, 0.1675, 0.571], ["Si", 0.8329, 0.5007, 0.5712], ["Si", 0.9993, 0.8337, 0.5711], ["Si", 0.9998, 0.3337, 0.5706], ["C", 0.1667, 0.5, 0.5564], ["C", 0.3333, 0.8333, 0.5564], ["C", 0.1667, 1.0, 0.5564], ["C", 0.3333, 0.3333, 0.5564], ["C", 0.5, 0.6667, 0.5564], ["C", 0.5, 0.1667, 0.5564], ["C", 0.6667, 0.5, 0.5564], ["C", 0.8333, 0.8333, 0.5564], ["C", 0.6667, 1.0, 0.5564], ["C", 0.8333, 0.3333, 0.5564], ["C", 0.0, 0.6667, 0.5564], ["C", 0.0, 0.1667, 0.5564], ["Si", 0.1667, 0.5, 0.513], ["Si", 0.3333, 0.8333, 0.513], ["Si", 0.1667, 1.0, 0.513], ["Si", 0.3333, 0.3333, 0.513], ["Si", 0.5, 0.6667, 0.513], ["Si", 0.5, 0.1667, 0.513], ["Si", 0.6667, 0.5, 0.513], ["Si", 0.8333, 0.8333, 0.513], ["Si", 0.6667, 1.0, 0.513], ["Si", 0.8333, 0.3333, 0.513], ["Si", 0.0, 0.6667, 0.513], ["Si", 0.0, 0.1667, 0.513], ["C", 0.1667, 0.6667, 0.4985], ["C", 0.3333, 0.0, 0.4985], ["C", 0.1667, 0.1667, 0.4985], ["C", 0.3333, 0.5, 0.4985], ["C", 0.5, 0.8333, 0.4985], ["C", 0.5, 0.3333, 0.4985], ["C", 0.6667, 0.6667, 0.4985], ["C", 0.8333, 0.0, 0.4985], ["C", 0.6667, 0.1667, 0.4985], ["C", 0.8333, 0.5, 0.4985], ["C", 0.0, 0.8333, 0.4985], ["C", 0.0, 0.3333, 0.4985], ["Si", 0.1667, 0.6667, 0.4552], ["Si", 0.3333, 0.0, 0.4552], ["Si", 0.1667, 0.1667, 0.4552], ["Si", 0.3333, 0.5, 0.4552], ["Si", 0.5, 0.8333, 0.4552], ["Si", 0.5, 0.3333, 0.4552], ["Si", 0.6667, 0.6667, 0.4552], ["Si", 0.8333, 0.0, 0.4552], ["Si", 0.6667, 0.1667, 0.4552], ["Si", 0.8333, 0.5, 0.4552], ["Si", 0.0, 0.8333, 0.4552], ["Si", 0.0, 0.3333, 0.4552], ["C", 1.0, 0.5, 0.4409], ["C", 0.1667, 0.8333, 0.4409], ["C", 0.0, 0.0, 0.4409], ["C", 0.1667, 0.3333, 0.4409], ["C", 0.3333, 0.6667, 0.4409], ["C", 0.3333, 0.1667, 0.4409], ["C", 0.5, 0.5, 0.4409], ["C", 0.6667, 0.8333, 0.4409], ["C", 0.5, 1.0, 0.4409], ["C", 0.6667, 0.3333, 0.4409], ["C", 0.8333, 0.6667, 0.4409], ["C", 0.8333, 0.1667, 0.4409], ["Si", 1.0, 0.5, 0.3975], ["Si", 0.1667, 0.8333, 0.3975], ["Si", 0.0, 0.0, 0.3975], ["Si", 0.1667, 0.3333, 0.3975], ["Si", 0.3333, 0.6667, 0.3975], ["Si", 0.3333, 0.1667, 0.3975], ["Si", 0.5, 0.5, 0.3975], ["Si", 0.6667, 0.8333, 0.3975], ["Si", 0.5, 1.0, 0.3975], ["Si", 0.6667, 0.3333, 0.3975], ["Si", 0.8333, 0.6667, 0.3975], ["Si", 0.8333, 0.1667, 0.3975], ["C", 0.1667, 0.6667, 0.383], ["C", 0.3333, 0.0, 0.383], ["C", 0.1667, 0.1667, 0.383], ["C", 0.3333, 0.5, 0.383], ["C", 0.5, 0.8333, 0.383], ["C", 0.5, 0.3333, 0.383], ["C", 0.6667, 0.6667, 0.383], ["C", 0.8333, 0.0, 0.383], ["C", 0.6667, 0.1667, 0.383], ["C", 0.8333, 0.5, 0.383], ["C", 0.0, 0.8333, 0.383], ["C", 0.0, 0.3333, 0.383], ["H", 0.1667, 0.6667, 0.3585], ["H", 0.3333, 0.0, 0.3585], ["H", 0.1667, 0.1667, 0.3585], ["H", 0.3333, 0.5, 0.3585], ["H", 0.5, 0.8333, 0.3585], ["H", 0.5, 0.3333, 0.3585], ["H", 0.6667, 0.6667, 0.3585], ["H", 0.8333, 0.0, 0.3585], ["H", 0.6667, 0.1667, 0.3585], ["H", 0.8333, 0.5, 0.3585], ["H", 0.0, 0.8333, 0.3585], ["H", 0.0, 0.3333, 0.3585], ["Si", 0.0018, 0.5015, 0.0006], ["Si", 0.167, 0.8347, 0.001], ["Si", 0.0022, 0.0026, 0.9992], ["Si", 0.1695, 0.3347, 1.0], ["Si", 0.334, 0.6669, 0.0007], ["Si", 0.3442, 0.1684, 0.9969], ["Si", 0.5005, 0.5031, 0.9993], ["Si", 0.6691, 0.8383, 0.9993], ["Si", 0.4992, 0.9989, 0.0018], ["Si", 0.6708, 0.3369, 0.0004], ["Si", 0.8338, 0.6671, 0.9997], ["Si", 0.8375, 0.1705, 0.0014], ["C", 0.168, 0.6687, 0.015], ["C", 0.3335, 0.0009, 0.0145], ["C", 0.1726, 0.1672, 0.0124], ["C", 0.3352, 0.5012, 0.0148], ["C", 0.5016, 0.8338, 0.0148], ["C", 0.5034, 0.3371, 0.0133], ["C", 0.6682, 0.6692, 0.0134], ["C", 0.8363, 0.0021, 0.0146], ["C", 0.6674, 0.1685, 0.0145], ["C", 0.835, 0.5023, 0.0145], ["C", 0.9994, 0.8343, 0.0137], ["C", 0.0037, 0.3363, 0.0149], ["Si", 0.1671, 0.6671, 0.058], ["Si", 0.333, 0.0003, 0.0578], ["Si", 0.1681, 0.1666, 0.0568], ["Si", 0.3338, 0.5001, 0.0578], ["Si", 0.5004, 0.8332, 0.058], ["Si", 0.5001, 0.3339, 0.0572], ["Si", 0.6668, 0.667, 0.0574], ["Si", 0.8339, 0.0001, 0.0578], ["Si", 0.6667, 0.1671, 0.058], ["Si", 0.8334, 0.5005, 0.0579], ["Si", 0.9996, 0.8335, 0.0576], ["Si", 0.001, 0.3341, 0.0579], ["C", 0.1667, 0.5, 0.0721], ["C", 0.3333, 0.8333, 0.0721], ["C", 0.1667, 1.0, 0.0721], ["C", 0.3333, 0.3333, 0.0721], ["C", 0.5, 0.6667, 0.0721], ["C", 0.5, 0.1667, 0.0721], ["C", 0.6667, 0.5, 0.0721], ["C", 0.8333, 0.8333, 0.0721], ["C", 0.6667, 1.0, 0.0721], ["C", 0.8333, 0.3333, 0.0721], ["C", 0.0, 0.6667, 0.0721], ["C", 0.0, 0.1667, 0.0721], ["Si", 0.1667, 0.5, 0.1155], ["Si", 0.3333, 0.8333, 0.1155], ["Si", 0.1667, 1.0, 0.1155], ["Si", 0.3333, 0.3333, 0.1155], ["Si", 0.5, 0.6667, 0.1155], ["Si", 0.5, 0.1667, 0.1155], ["Si", 0.6667, 0.5, 0.1155], ["Si", 0.8333, 0.8333, 0.1155], ["Si", 0.6667, 1.0, 0.1155], ["Si", 0.8333, 0.3333, 0.1155], ["Si", 0.0, 0.6667, 0.1155], ["Si", 0.0, 0.1667, 0.1155], ["C", 0.1667, 0.6667, 0.13], ["C", 0.3333, 0.0, 0.13], ["C", 0.1667, 0.1667, 0.13], ["C", 0.3333, 0.5, 0.13], ["C", 0.5, 0.8333, 0.13], ["C", 0.5, 0.3333, 0.13], ["C", 0.6667, 0.6667, 0.13], ["C", 0.8333, 0.0, 0.13], ["C", 0.6667, 0.1667, 0.13], ["C", 0.8333, 0.5, 0.13], ["C", 0.0, 0.8333, 0.13], ["C", 0.0, 0.3333, 0.13], ["Si", 0.1667, 0.6667, 0.1732], ["Si", 0.3333, 0.0, 0.1732], ["Si", 0.1667, 0.1667, 0.1732], ["Si", 0.3333, 0.5, 0.1732], ["Si", 0.5, 0.8333, 0.1732], ["Si", 0.5, 0.3333, 0.1732], ["Si", 0.6667, 0.6667, 0.1732], ["Si", 0.8333, 0.0, 0.1732], ["Si", 0.6667, 0.1667, 0.1732], ["Si", 0.8333, 0.5, 0.1732], ["Si", 0.0, 0.8333, 0.1732], ["Si", 0.0, 0.3333, 0.1732], ["C", 1.0, 0.5, 0.1875], ["C", 0.1667, 0.8333, 0.1875], ["C", 0.0, 0.0, 0.1875], ["C", 0.1667, 0.3333, 0.1875], ["C", 0.3333, 0.6667, 0.1875], ["C", 0.3333, 0.1667, 0.1875], ["C", 0.5, 0.5, 0.1875], ["C", 0.6667, 0.8333, 0.1875], ["C", 0.5, 1.0, 0.1875], ["C", 0.6667, 0.3333, 0.1875], ["C", 0.8333, 0.6667, 0.1875], ["C", 0.8333, 0.1667, 0.1875], ["Si", 1.0, 0.5, 0.231], ["Si", 0.1667, 0.8333, 0.231], ["Si", 0.0, 0.0, 0.231], ["Si", 0.1667, 0.3333, 0.231], ["Si", 0.3333, 0.6667, 0.231], ["Si", 0.3333, 0.1667, 0.231], ["Si", 0.5, 0.5, 0.231], ["Si", 0.6667, 0.8333, 0.231], ["Si", 0.5, 1.0, 0.231], ["Si", 0.6667, 0.3333, 0.231], ["Si", 0.8333, 0.6667, 0.231], ["Si", 0.8333, 0.1667, 0.231], ["C", 0.1667, 0.6667, 0.2454], ["C", 0.3333, 0.0, 0.2454], ["C", 0.1667, 0.1667, 0.2454], ["C", 0.3333, 0.5, 0.2454], ["C", 0.5, 0.8333, 0.2454], ["C", 0.5, 0.3333, 0.2454], ["C", 0.6667, 0.6667, 0.2454], ["C", 0.8333, 0.0, 0.2454], ["C", 0.6667, 0.1667, 0.2454], ["C", 0.8333, 0.5, 0.2454], ["C", 0.0, 0.8333, 0.2454], ["C", 0.0, 0.3333, 0.2454], ["H", 0.1667, 0.6667, 0.27], ["H", 0.3333, 0.0, 0.27], ["H", 0.1667, 0.1667, 0.27], ["H", 0.3333, 0.5, 0.27], ["H", 0.5, 0.8333, 0.27], ["H", 0.5, 0.3333, 0.27], ["H", 0.6667, 0.6667, 0.27], ["H", 0.8333, 0.0, 0.27], ["H", 0.6667, 0.1667, 0.27], ["H", 0.8333, 0.5, 0.27], ["H", 0.0, 0.8333, 0.27], ["H", 0.0, 0.3333, 0.27], ["O", 0.6823, 0.34, 0.9617], ["O", 0.4715, 0.0423, 0.7805], ["O", 0.2053, 0.5409, 0.7325], ["Hf", 0.8177, 0.3495, 0.8129], ["Hf", 0.3122, 0.0463, 0.7482], ["Hf", 0.8483, 0.49, 0.6946], ["N", 0.1427, 0.0058, 0.7198], ["N", 0.9412, 0.8656, 0.8251], ["Hf", 0.4923, 0.842, 0.9328], ["Hf", 0.8076, 0.8569, 0.7706], ["Ti", 0.0253, 0.829, 0.6936], ["O", 0.6012, 0.7917, 0.7857], ["N", 0.3281, 0.6654, 0.9613], ["O", 0.687, 0.5257, 0.9066], ["N", 0.9905, 0.6719, 0.72], ["O", 0.3013, 0.1928, 0.7839], ["O", 0.8276, 0.6605, 0.9607], ["O", 0.3389, 0.6764, 0.6674], ["N", 0.1701, 0.224, 0.8392], ["Hf", 0.9494, 0.6831, 0.8115], ["Hf", 0.8236, 0.8575, 0.862], ["N", 0.0116, 0.5296, 0.7902], ["N", 0.8372, 0.6782, 0.6702], ["Hf", 0.1463, 0.6857, 0.7477], ["Hf", 0.1942, 0.6981, 0.8761], ["Hf", 0.6606, 0.6743, 0.6952], ["O", 0.4908, 0.9895, 0.6662], ["N", 0.6703, 0.8458, 0.9597], ["O", 0.399, 0.8224, 0.8473], ["O", 0.8456, 0.1735, 0.9644], ["N", 0.8471, 0.8544, 0.91], ["N", 0.6458, 0.0381, 0.9138], ["Hf", 0.6453, 0.4, 0.8663], ["Hf", 0.8351, 0.0356, 0.9334], ["Hf", 0.5505, 0.1712, 0.9333], ["O", 0.8244, 0.1654, 0.6647], ["O", 0.6733, 0.3427, 0.7795], ["N", 0.8078, 0.6671, 0.775], ["Hf", 0.8338, 0.0347, 0.6943], ["Hf", 0.8457, 0.4988, 0.9292], ["O", 0.4942, 0.9954, 0.964], ["O", 0.2676, 0.3349, 0.8972], ["O", 0.1567, 0.8297, 0.9626], ["O", 0.1572, 0.8376, 0.6658], ["N", 0.4888, 0.677, 0.7206], ["Ti", 0.1581, 0.1517, 0.6957], ["O", 0.2872, 0.0427, 0.8374], ["O", 0.3832, 0.1686, 0.9603], ["O", 0.1372, 0.7503, 0.8366], ["Hf", 0.3329, 0.9134, 0.8133], ["N", 0.9983, 0.512, 0.9615], ["N", 0.7187, 0.9593, 0.849], ["O", 0.168, 0.5225, 0.8518], ["O", 0.6451, 0.6784, 0.8541], ["Ti", 0.3471, 0.3627, 0.8084], ["O", 0.3311, 0.1826, 0.6669], ["Hf", 0.6563, 0.1746, 0.7481], ["N", 0.9783, 0.0625, 0.7768], ["O", 0.1611, 0.0145, 0.8982], ["N", 0.3206, 0.8659, 0.7295], ["Ti", 0.176, 0.539, 0.8083], ["Ti", 0.1583, 0.6591, 0.9422], ["O", 0.4981, 0.5129, 0.9609], ["O", 0.1658, 0.8816, 0.7822], ["Hf", 0.3136, 0.4786, 0.9321], ["O", 0.669, 0.8446, 0.6676], ["O", 0.4939, 0.6671, 0.9119], ["O", 0.6558, 0.4982, 0.7185], ["Hf", 0.039, 0.8726, 0.9274], ["Ti", 0.6633, 0.4931, 0.7622], ["O", 0.6486, 0.2232, 0.8447], ["O", 0.1796, 0.3417, 0.9628], ["O", 0.805, 0.8525, 0.7237], ["O", 0.4919, 0.4797, 0.7748], ["Hf", 0.7445, 0.137, 0.8715], ["N", 0.3256, 0.3294, 0.7157], ["N", 0.1996, 0.4012, 0.7846], ["O", 0.0079, 0.1872, 0.7174], ["O", 0.3198, 0.8248, 0.9102], ["O", 0.9953, 0.9968, 0.961], ["O", 0.8199, 0.2064, 0.7787], ["O", 0.4964, 0.1988, 0.7262], ["Hf", 0.0994, 0.323, 0.8697], ["O", 0.1686, 0.3394, 0.6657], ["O", 0.4617, 0.3557, 0.8434], ["N", 0.9948, 0.0075, 0.6695], ["O", 0.3926, 0.5609, 0.8191], ["Hf", 0.5441, 0.7656, 0.8317], ["O", 0.6541, 0.0113, 0.7215], ["Ti", 0.4735, 0.3281, 0.695], ["Hf", 0.4064, 0.609, 0.7641], ["Hf", 0.1126, 0.0508, 0.8084], ["O", 0.6585, 0.3497, 0.6673], ["O", 0.3062, 0.714, 0.7866], ["Hf", 0.4588, 0.8546, 0.7006], ["O", 0.9918, 0.4936, 0.6657], ["O", 0.4777, 0.2194, 0.8958], ["O", 0.8135, 0.3338, 0.7245], ["O", 0.7586, 0.3269, 0.9014], ["O", 0.9205, 0.2847, 0.8439], ["O", 0.1754, 0.5295, 0.9091], ["N", 0.4927, 0.5042, 0.6695], ["Hf", 0.6712, 0.6788, 0.9314], ["Hf", 0.2984, 0.1781, 0.8717], ["N", 0.0267, 0.6776, 0.9089], ["Hf", 0.013, 0.2524, 0.7611], ["Hf", 0.3066, 0.4974, 0.6953], ["N", 0.8145, 0.5163, 0.838], ["O", 0.9363, 0.1706, 0.8963]]}, "structure_after_r2scan": {"lattice_angstrom": [[9.228, 5.328, 0.0], [-9.228, 5.328, 0.0], [0.0, 0.0, 43.604]], "sites_fractional": [["Si", 0.9978, 0.498, 0.6282], ["Si", 0.1638, 0.8335, 0.6282], ["Si", 0.9975, 0.0, 0.6294], ["Si", 0.1637, 0.3326, 0.6277], ["Si", 0.3322, 0.6683, 0.6286], ["Si", 0.3312, 0.1672, 0.6282], ["Si", 0.4972, 0.4995, 0.6296], ["Si", 0.6656, 0.8347, 0.6283], ["Si", 0.4978, 0.9994, 0.6291], ["Si", 0.6638, 0.3347, 0.629], ["Si", 0.8339, 0.6684, 0.6302], ["Si", 0.8302, 0.167, 0.6276], ["C", 0.1655, 0.6668, 0.6146], ["C", 0.3319, 0.0006, 0.6147], ["C", 0.1647, 0.1661, 0.6142], ["C", 0.3317, 0.501, 0.6144], ["C", 0.4991, 0.8336, 0.6143], ["C", 0.4976, 0.3338, 0.6144], ["C", 0.6654, 0.667, 0.6152], ["C", 0.8313, 0.9998, 0.614], ["C", 0.6634, 0.1676, 0.6146], ["C", 0.8316, 0.5007, 0.6145], ["C", 0.998, 0.8341, 0.6142], ["C", 0.9981, 0.3325, 0.6136], ["Si", 0.1664, 0.6665, 0.571], ["Si", 0.3331, 0.0002, 0.571], ["Si", 0.1661, 0.1661, 0.5709], ["Si", 0.3333, 0.5003, 0.571], ["Si", 0.5, 0.8332, 0.5709], ["Si", 0.4996, 0.3335, 0.571], ["Si", 0.6665, 0.6666, 0.5713], ["Si", 0.8331, 0.9995, 0.5708], ["Si", 0.6658, 0.1669, 0.5711], ["Si", 0.8329, 0.5003, 0.5711], ["Si", 0.9992, 0.8333, 0.571], ["Si", 0.9996, 0.3331, 0.5706], ["C", 0.1667, 0.5, 0.5564], ["C", 0.3333, 0.8333, 0.5564], ["C", 0.1667, 1.0, 0.5564], ["C", 0.3333, 0.3333, 0.5564], ["C", 0.5, 0.6667, 0.5564], ["C", 0.5, 0.1667, 0.5564], ["C", 0.6667, 0.5, 0.5564], ["C", 0.8333, 0.8333, 0.5564], ["C", 0.6667, 1.0, 0.5564], ["C", 0.8333, 0.3333, 0.5564], ["C", 0.0, 0.6667, 0.5564], ["C", 0.0, 0.1667, 0.5564], ["Si", 0.1667, 0.5, 0.513], ["Si", 0.3333, 0.8333, 0.513], ["Si", 0.1667, 1.0, 0.513], ["Si", 0.3333, 0.3333, 0.513], ["Si", 0.5, 0.6667, 0.513], ["Si", 0.5, 0.1667, 0.513], ["Si", 0.6667, 0.5, 0.513], ["Si", 0.8333, 0.8333, 0.513], ["Si", 0.6667, 1.0, 0.513], ["Si", 0.8333, 0.3333, 0.513], ["Si", 0.0, 0.6667, 0.513], ["Si", 0.0, 0.1667, 0.513], ["C", 0.1667, 0.6667, 0.4985], ["C", 0.3333, 0.0, 0.4985], ["C", 0.1667, 0.1667, 0.4985], ["C", 0.3333, 0.5, 0.4985], ["C", 0.5, 0.8333, 0.4985], ["C", 0.5, 0.3333, 0.4985], ["C", 0.6667, 0.6667, 0.4985], ["C", 0.8333, 0.0, 0.4985], ["C", 0.6667, 0.1667, 0.4985], ["C", 0.8333, 0.5, 0.4985], ["C", 0.0, 0.8333, 0.4985], ["C", 0.0, 0.3333, 0.4985], ["Si", 0.1667, 0.6667, 0.4552], ["Si", 0.3333, 0.0, 0.4552], ["Si", 0.1667, 0.1667, 0.4552], ["Si", 0.3333, 0.5, 0.4552], ["Si", 0.5, 0.8333, 0.4552], ["Si", 0.5, 0.3333, 0.4552], ["Si", 0.6667, 0.6667, 0.4552], ["Si", 0.8333, 0.0, 0.4552], ["Si", 0.6667, 0.1667, 0.4552], ["Si", 0.8333, 0.5, 0.4552], ["Si", 0.0, 0.8333, 0.4552], ["Si", 0.0, 0.3333, 0.4552], ["C", 1.0, 0.5, 0.4409], ["C", 0.1667, 0.8333, 0.4409], ["C", 0.0, 0.0, 0.4409], ["C", 0.1667, 0.3333, 0.4409], ["C", 0.3333, 0.6667, 0.4409], ["C", 0.3333, 0.1667, 0.4409], ["C", 0.5, 0.5, 0.4409], ["C", 0.6667, 0.8333, 0.4409], ["C", 0.5, 1.0, 0.4409], ["C", 0.6667, 0.3333, 0.4409], ["C", 0.8333, 0.6667, 0.4409], ["C", 0.8333, 0.1667, 0.4409], ["Si", 1.0, 0.5, 0.3975], ["Si", 0.1667, 0.8333, 0.3975], ["Si", 0.0, 0.0, 0.3975], ["Si", 0.1667, 0.3333, 0.3975], ["Si", 0.3333, 0.6667, 0.3975], ["Si", 0.3333, 0.1667, 0.3975], ["Si", 0.5, 0.5, 0.3975], ["Si", 0.6667, 0.8333, 0.3975], ["Si", 0.5, 1.0, 0.3975], ["Si", 0.6667, 0.3333, 0.3975], ["Si", 0.8333, 0.6667, 0.3975], ["Si", 0.8333, 0.1667, 0.3975], ["C", 0.1667, 0.6667, 0.383], ["C", 0.3333, 0.0, 0.383], ["C", 0.1667, 0.1667, 0.383], ["C", 0.3333, 0.5, 0.383], ["C", 0.5, 0.8333, 0.383], ["C", 0.5, 0.3333, 0.383], ["C", 0.6667, 0.6667, 0.383], ["C", 0.8333, 0.0, 0.383], ["C", 0.6667, 0.1667, 0.383], ["C", 0.8333, 0.5, 0.383], ["C", 0.0, 0.8333, 0.383], ["C", 0.0, 0.3333, 0.383], ["H", 0.1667, 0.6667, 0.3585], ["H", 0.3333, 0.0, 0.3585], ["H", 0.1667, 0.1667, 0.3585], ["H", 0.3333, 0.5, 0.3585], ["H", 0.5, 0.8333, 0.3585], ["H", 0.5, 0.3333, 0.3585], ["H", 0.6667, 0.6667, 0.3585], ["H", 0.8333, 0.0, 0.3585], ["H", 0.6667, 0.1667, 0.3585], ["H", 0.8333, 0.5, 0.3585], ["H", 0.0, 0.8333, 0.3585], ["H", 0.0, 0.3333, 0.3585], ["Si", 0.001, 0.4984, 0.0005], ["Si", 0.1667, 0.8322, 0.0007], ["Si", 0.002, 1.0, 0.9992], ["Si", 0.1688, 0.3316, 0.9999], ["Si", 0.333, 0.6637, 0.0004], ["Si", 0.344, 0.1655, 0.9968], ["Si", 0.4996, 0.4995, 0.9993], ["Si", 0.6687, 0.835, 0.9989], ["Si", 0.4984, 0.9958, 0.0015], ["Si", 0.67, 0.3336, 0.0005], ["Si", 0.8332, 0.6639, 0.9997], ["Si", 0.8371, 0.1677, 0.0012], ["C", 0.1674, 0.6664, 0.0149], ["C", 0.3333, 0.9982, 0.0145], ["C", 0.1722, 0.1647, 0.0123], ["C", 0.3345, 0.4983, 0.0147], ["C", 0.5012, 0.8312, 0.0146], ["C", 0.503, 0.3344, 0.0133], ["C", 0.6676, 0.6664, 0.0133], ["C", 0.8359, 0.9997, 0.0144], ["C", 0.667, 0.1656, 0.0143], ["C", 0.8343, 0.4995, 0.0145], ["C", 0.9992, 0.8319, 0.0137], ["C", 0.0031, 0.3334, 0.0148], ["Si", 0.1669, 0.6666, 0.0579], ["Si", 0.3328, 0.9998, 0.0577], ["Si", 0.1681, 0.1661, 0.0568], ["Si", 0.3336, 0.4997, 0.0577], ["Si", 0.5002, 0.8327, 0.0578], ["Si", 0.5, 0.3334, 0.0572], ["Si", 0.6667, 0.6666, 0.0572], ["Si", 0.8338, 0.9996, 0.0576], ["Si", 0.6666, 0.1665, 0.0578], ["Si", 0.8332, 0.4999, 0.0578], ["Si", 0.9995, 0.833, 0.0575], ["Si", 0.0009, 0.3336, 0.0578], ["C", 0.1667, 0.5, 0.0721], ["C", 0.3333, 0.8333, 0.0721], ["C", 0.1667, 1.0, 0.0721], ["C", 0.3333, 0.3333, 0.0721], ["C", 0.5, 0.6667, 0.0721], ["C", 0.5, 0.1667, 0.0721], ["C", 0.6667, 0.5, 0.0721], ["C", 0.8333, 0.8333, 0.0721], ["C", 0.6667, 1.0, 0.0721], ["C", 0.8333, 0.3333, 0.0721], ["C", 0.0, 0.6667, 0.0721], ["C", 0.0, 0.1667, 0.0721], ["Si", 0.1667, 0.5, 0.1155], ["Si", 0.3333, 0.8333, 0.1155], ["Si", 0.1667, 1.0, 0.1155], ["Si", 0.3333, 0.3333, 0.1155], ["Si", 0.5, 0.6667, 0.1155], ["Si", 0.5, 0.1667, 0.1155], ["Si", 0.6667, 0.5, 0.1155], ["Si", 0.8333, 0.8333, 0.1155], ["Si", 0.6667, 1.0, 0.1155], ["Si", 0.8333, 0.3333, 0.1155], ["Si", 0.0, 0.6667, 0.1155], ["Si", 0.0, 0.1667, 0.1155], ["C", 0.1667, 0.6667, 0.13], ["C", 0.3333, 0.0, 0.13], ["C", 0.1667, 0.1667, 0.13], ["C", 0.3333, 0.5, 0.13], ["C", 0.5, 0.8333, 0.13], ["C", 0.5, 0.3333, 0.13], ["C", 0.6667, 0.6667, 0.13], ["C", 0.8333, 0.0, 0.13], ["C", 0.6667, 0.1667, 0.13], ["C", 0.8333, 0.5, 0.13], ["C", 0.0, 0.8333, 0.13], ["C", 0.0, 0.3333, 0.13], ["Si", 0.1667, 0.6667, 0.1732], ["Si", 0.3333, 0.0, 0.1732], ["Si", 0.1667, 0.1667, 0.1732], ["Si", 0.3333, 0.5, 0.1732], ["Si", 0.5, 0.8333, 0.1732], ["Si", 0.5, 0.3333, 0.1732], ["Si", 0.6667, 0.6667, 0.1732], ["Si", 0.8333, 0.0, 0.1732], ["Si", 0.6667, 0.1667, 0.1732], ["Si", 0.8333, 0.5, 0.1732], ["Si", 0.0, 0.8333, 0.1732], ["Si", 0.0, 0.3333, 0.1732], ["C", 1.0, 0.5, 0.1875], ["C", 0.1667, 0.8333, 0.1875], ["C", 0.0, 0.0, 0.1875], ["C", 0.1667, 0.3333, 0.1875], ["C", 0.3333, 0.6667, 0.1875], ["C", 0.3333, 0.1667, 0.1875], ["C", 0.5, 0.5, 0.1875], ["C", 0.6667, 0.8333, 0.1875], ["C", 0.5, 1.0, 0.1875], ["C", 0.6667, 0.3333, 0.1875], ["C", 0.8333, 0.6667, 0.1875], ["C", 0.8333, 0.1667, 0.1875], ["Si", 1.0, 0.5, 0.231], ["Si", 0.1667, 0.8333, 0.231], ["Si", 0.0, 0.0, 0.231], ["Si", 0.1667, 0.3333, 0.231], ["Si", 0.3333, 0.6667, 0.231], ["Si", 0.3333, 0.1667, 0.231], ["Si", 0.5, 0.5, 0.231], ["Si", 0.6667, 0.8333, 0.231], ["Si", 0.5, 1.0, 0.231], ["Si", 0.6667, 0.3333, 0.231], ["Si", 0.8333, 0.6667, 0.231], ["Si", 0.8333, 0.1667, 0.231], ["C", 0.1667, 0.6667, 0.2454], ["C", 0.3333, 0.0, 0.2454], ["C", 0.1667, 0.1667, 0.2454], ["C", 0.3333, 0.5, 0.2454], ["C", 0.5, 0.8333, 0.2454], ["C", 0.5, 0.3333, 0.2454], ["C", 0.6667, 0.6667, 0.2454], ["C", 0.8333, 0.0, 0.2454], ["C", 0.6667, 0.1667, 0.2454], ["C", 0.8333, 0.5, 0.2454], ["C", 0.0, 0.8333, 0.2454], ["C", 0.0, 0.3333, 0.2454], ["H", 0.1667, 0.6667, 0.27], ["H", 0.3333, 0.0, 0.27], ["H", 0.1667, 0.1667, 0.27], ["H", 0.3333, 0.5, 0.27], ["H", 0.5, 0.8333, 0.27], ["H", 0.5, 0.3333, 0.27], ["H", 0.6667, 0.6667, 0.27], ["H", 0.8333, 0.0, 0.27], ["H", 0.6667, 0.1667, 0.27], ["H", 0.8333, 0.5, 0.27], ["H", 0.0, 0.8333, 0.27], ["H", 0.0, 0.3333, 0.27], ["O", 0.6818, 0.3351, 0.9618], ["O", 0.4714, 0.0304, 0.7803], ["O", 0.2028, 0.5304, 0.7324], ["Hf", 0.8144, 0.3357, 0.813], ["Hf", 0.3118, 0.0379, 0.7481], ["Hf", 0.8465, 0.4816, 0.6943], ["N", 0.1454, 0.9998, 0.7191], ["N", 0.934, 0.854, 0.8226], ["Hf", 0.4917, 0.8345, 0.9325], ["Hf", 0.8103, 0.8473, 0.7716], ["Ti", 0.0262, 0.8225, 0.6937], ["O", 0.6023, 0.7798, 0.7861], ["N", 0.3269, 0.6602, 0.9609], ["O", 0.6867, 0.5178, 0.9065], ["N", 0.9911, 0.6644, 0.7193], ["O", 0.3017, 0.1841, 0.784], ["O", 0.8269, 0.6549, 0.9607], ["O", 0.3385, 0.6706, 0.6671], ["N", 0.1695, 0.2138, 0.8389], ["Hf", 0.9463, 0.6706, 0.8114], ["Hf", 0.8278, 0.8515, 0.8618], ["N", 0.0094, 0.5181, 0.7901], ["N", 0.8375, 0.6726, 0.6701], ["Hf", 0.1454, 0.6768, 0.7475], ["Hf", 0.1912, 0.6871, 0.876], ["Hf", 0.6621, 0.6677, 0.6955], ["O", 0.4908, 0.9849, 0.6662], ["N", 0.6703, 0.84, 0.9592], ["O", 0.3977, 0.8103, 0.8469], ["O", 0.8452, 0.1696, 0.9641], ["N", 0.8451, 0.8459, 0.9101], ["N", 0.646, 0.0303, 0.9137], ["Hf", 0.6448, 0.3907, 0.8666], ["Hf", 0.8355, 0.0296, 0.9338], ["Hf", 0.5518, 0.1651, 0.9337], ["O", 0.8249, 0.1582, 0.6647], ["O", 0.6703, 0.3298, 0.7795], ["N", 0.8099, 0.655, 0.7739], ["Hf", 0.8329, 0.0277, 0.6944], ["Hf", 0.8445, 0.4902, 0.9294], ["O", 0.4932, 0.989, 0.9637], ["O", 0.2664, 0.3247, 0.8972], ["O", 0.1572, 0.825, 0.9624], ["O", 0.1568, 0.8328, 0.6656], ["N", 0.487, 0.6694, 0.7204], ["Ti", 0.1577, 0.1452, 0.6953], ["O", 0.2852, 0.0321, 0.8374], ["O", 0.3835, 0.1643, 0.9604], ["O", 0.135, 0.7413, 0.8366], ["Hf", 0.3323, 0.9035, 0.8133], ["N", 0.9979, 0.5071, 0.9614], ["N", 0.719, 0.9487, 0.8489], ["O", 0.1671, 0.5121, 0.8515], ["O", 0.6501, 0.6717, 0.8545], ["Ti", 0.346, 0.3529, 0.8089], ["O", 0.3308, 0.1776, 0.6666], ["Hf", 0.6545, 0.1638, 0.7481], ["N", 0.9826, 0.0562, 0.7758], ["O", 0.1541, 0.0027, 0.8971], ["N", 0.3186, 0.8557, 0.7291], ["Ti", 0.174, 0.5284, 0.8081], ["Ti", 0.1575, 0.6534, 0.9421], ["O", 0.4965, 0.5068, 0.961], ["O", 0.1672, 0.8729, 0.782], ["Hf", 0.3119, 0.4706, 0.9319], ["O", 0.6697, 0.8384, 0.6676], ["O", 0.4927, 0.6589, 0.9118], ["O", 0.6545, 0.49, 0.7184], ["Hf", 0.0371, 0.8655, 0.9276], ["Ti", 0.6617, 0.4807, 0.7621], ["O", 0.6489, 0.2135, 0.8448], ["O", 0.1783, 0.3366, 0.9627], ["O", 0.8069, 0.8451, 0.7242], ["O", 0.491, 0.47, 0.7742], ["Hf", 0.7445, 0.1265, 0.8715], ["N", 0.3244, 0.3226, 0.7154], ["N", 0.2008, 0.3926, 0.7847], ["O", 0.0085, 0.1804, 0.717], ["O", 0.3196, 0.8148, 0.9096], ["O", 0.9956, 0.9929, 0.9609], ["O", 0.8203, 0.1969, 0.7782], ["O", 0.4951, 0.1889, 0.7261], ["Hf", 0.0992, 0.3135, 0.8698], ["O", 0.1682, 0.3344, 0.6653], ["O", 0.4618, 0.3445, 0.8436], ["N", 0.9953, 0.0016, 0.6693], ["O", 0.3953, 0.5498, 0.8193], ["Hf", 0.544, 0.7538, 0.8322], ["O", 0.6539, 0.0035, 0.7212], ["Ti", 0.4724, 0.3216, 0.6948], ["Hf", 0.4099, 0.6029, 0.7641], ["Hf", 0.1126, 0.0407, 0.8079], ["O", 0.6585, 0.345, 0.6668], ["O", 0.3044, 0.7028, 0.7865], ["Hf", 0.4591, 0.8484, 0.7002], ["O", 0.9901, 0.4879, 0.6654], ["O", 0.4762, 0.2068, 0.8959], ["O", 0.8096, 0.3256, 0.7244], ["O", 0.7577, 0.3184, 0.9017], ["O", 0.9207, 0.2734, 0.8434], ["O", 0.1737, 0.5198, 0.9089], ["N", 0.4929, 0.4989, 0.6697], ["Hf", 0.6703, 0.6707, 0.9316], ["Hf", 0.2982, 0.168, 0.8718], ["N", 0.0253, 0.6699, 0.9089], ["Hf", 0.0147, 0.2459, 0.7606], ["Hf", 0.3047, 0.4907, 0.6949], ["N", 0.8116, 0.504, 0.8375], ["O", 0.9351, 0.1588, 0.8957]]}, "definitions": "The barrier for holes is the channel's valence edge less the insulator's, and that for electrons is the insulator's conduction edge less the channel's. By our own rule, the glass's valence edge passes over one filled level for every 20 anions, which in oxides usually puts it 0.2 to 0.7 eV under the highest, and with nitrogen can put it further. Its conduction edge passes over up to as many empty levels that are spread over fewer than ten atoms.", "run_times": ["r²SCAN and HSE06 on the channel's crystal (8 atoms): 8 s on 16 vCPUs (Intel Xeon).", "melt, quench and vibrations of the glass with PET-MAD, 6 runs (104 atoms): 1,511 to 1,883 s each on 4 vCPUs (AMD EPYC).", "r²SCAN relaxation of the glass in the DFT code, 6 runs (104 atoms): 272 to 624 s each on 16 vCPUs (AMD EPYC, Intel Xeon).", "levels of the glass in the DFT code, once with HSE06 and twice with dielectric-dependent PBE0, 6 runs (104 atoms): 432 to 703 s each on 16 vCPUs (AMD EPYC, Intel Xeon).", "melt and quench of the insulator on the channel with PET-MAD, 10 runs (277 atoms): 632 to 1,526 s each on 16 vCPUs (AMD EPYC, Intel Xeon).", "r²SCAN relaxation of the stack in the DFT code, 10 runs (373 atoms): 254 to 580 s each on 16 vCPUs (AMD EPYC, Intel Xeon)."]}